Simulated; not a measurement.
{"subject": "A step of wet etching: the Si–C bond of SiF₃–CH₃, attacked in water by HF₂⁻, with 3 further water molecules", "context": "The cluster is a free molecule that stands for one site of a low-k organosilicate, with no lattice to hold it. The etchant is met in buffered and dilute HF. Clusters and etchants are crossed systematically, so this needn't be a workable etch, and one step's rate isn't a film's etch rate.", "cluster_smiles": "F[Si:1](F)(F)[CH3:2]", "etchant_smiles": "[F-:3].F", "numbered_atoms": "1 is the centre, 2 leaves it, and 3 or an atom like it attacks. Protons on N, O, S and halogens are free to move, so the names are of the starting forms.", "total_charge": -1, "method": {"search": "A learned potential (OrbMol-v2), with a correction for the solvent that we fitted to DFT, searched at random for the complexes, intermediates and saddles, with protons passing directly or by way of the other molecules. It kept only paths on which the named etchant breaks the named bond, though a water may bind the centre too, and which leave the cluster's other bonds whole. So an attack by another of the molecules, on another bond or on a capping group may be faster. Most of that search ran on a quicker network that we taught to copy the potential, which then refined the lowest. All structures are closed shells, so no path by way of radicals, or of the solid's own electrons and holes, was searched.", "structures_and_vibrations": "B3LYP-D4 in PySCF, in a C-PCM continuum of water with SMD's radii (but at least 2 Å for metals), then converged the lowest candidates, followed each saddle downhill to both its ends by relaxations in short steps, and gave the vibrations, by differences of its forces. Its basis is def2-SVP on H to F, and def2-TZVP on heavier atoms without the main groups' f functions, with diffuse functions on N, chalcogens and halogens. Every structure, vibration and energy here is from DFT or beyond. ", "energies": "Final energies are single points by PySCF, in the def2-TZVPD basis with density fitting, in SMD's continuum of water at 25 °C, with SMD18's radii for Br and I and at least 2 Å for each metal. Elements past Kr have def2's scalar-relativistic core potentials, and there is no other relativity, no spin–orbit coupling and no counterpoise correction. The second continuum is C-PCM, with 1.2 times the van der Waals radii (1.32 Å for H, and at least 2.4 Å for metals) and no surface tensions. The values in a vacuum are on the same structures. There most ions with two or more negative charges don't bind their last electrons, which only the basis holds in. CCSD(T) is a composite estimate of its basis limit in a vacuum, with ωB97M-V's solvation energy added: Hartree–Fock in quadruple zeta, MP2's correlation extrapolated from triple and quadruple zeta (both by PySCF), and Psi4's DLPNO-CCSD(T) less its local MP2 in triple zeta, with its normal cut-offs, but for a tight one on pairs and looser ones on triples. The bases are jun-cc-pV(n+d)Z for H, B to F and Al to Cl, cc-pwCVnZ for the d block, and aug-cc-pwCVnZ less its highest diffuse shell for the heavier p block, with core potentials from Cu on. The d block's outer cores and the heavier p block's d shells are correlated, and other cores are frozen. On 14 small reactions of ours, the local approximation was 0.014 eV (0.6% of their mean size) from canonical CCSD(T) on average, and at most 0.04 eV (3%), and bound every complex a little too weakly.", "charges_and_bond_orders": "Charges, Wiberg's bond orders (both in intrinsic atomic orbitals) and frontier levels are ωB97M-V's in SMD. Atoms are numbered by their lines in that point's own structure, and angles are in degrees.", "free_energies": "A free energy adds to each method's energy the zero-point and thermal terms of a rigid rotor and harmonic oscillator, with Grimme's free-rotor entropy for soft modes, at 1 mol/L. Each state is the lowest arrangement that was found for it, with no symmetry number or entropy of conformers, so values are for one bond. Changes of conformer and of hydrogen bonds, the moves of protons away from an intermediate's centre or within the reactants' and products' complexes, and a metal's uptake of water are all taken to be fast.", "barriers_and_rates": "The barrier is the largest rise in free energy along the path, from the separate reactants, their complex, or any intermediate that is reached before that rise's top. B3LYP-D4, with estimated thermal terms, judges which minima off the path are so reached. But where such a minimum seemed deep enough to raise the barrier, and its way in lay within about 30 kJ/mol of that top, ωB97M-V at 25 °C settles it for all methods. Every method's barrier is along the path that is lowest by ωB97M-V, which needn't be its own lowest. Rates are Eyring's, with no tunnelling or recrossing. The continuum is that of pure water at 25 °C at every temperature, which is a rough stand-in for a hot or concentrated bath, and its own entropy is counted in the energy. Bringing molecules together costs a gas's entropy here, so a barrier from the separate reactants probably grows too fast with temperature, by roughly 15 kJ/mol in 100 K, and these rates give no reliable activation energy."}, "known_errors": "These calculations missed their check against measurements, in every method. On 31 measured rates of molecules in water, ωB97M-V's barriers are 13 kJ/mol (17%) off on average, which is over a hundredfold in rate. It orders 49 of 53 clearly different pairs of molecules' rates rightly, but its differences are about as far off as the measured ones are large. Against 19 etch rates of Si, Ge and their compounds, each taken as one site's barrier, it's 27 kJ/mol (30%) off, and orders only 16 of 21 clear pairs rightly, so it doesn't predict selectivities. Its 22 activation energies are 30 kJ/mol (51%) too low on average. No molecule tested an oxidation, fluoride's attack on Si, or any bond of Si or Ge but Si–O, and nothing tested HfO₂, ZrO₂, a low-k film or any III–V compound but AlN. In our own tests, three new searches in place of the one, with an earlier and less thorough way of following them up, moved 102 barriers by 4 kJ/mol (6%) on average, 13 of them by over 10, and by at most 26. Converging and vibrating the structures again in a triple-zeta basis on every atom moved 21 smaller cases' barriers by 1.2 kJ/mol (1.4%) on average, and by at most 4. The forces leave out the grid's response. Adding it, on a finer grid, moved 34 structures' free energies by 0.3 kJ/mol on average (0.4% of a typical barrier), and by at most 3.", "separate_reactants": {"about": "The zero of every level is the cluster alone at 1 mol/L, and the etchant together with its waters at 1 mol/L, each in the continuum. The etchant's waters are arranged as in a further search, for forms with fewer hydrogen bonds, whose softer vibrations lower the free energy. ", "cluster": {"centre": "Si2", "centre's_charge": 2.04, "centre's_neighbours": [{"atoms": "Si2–C1", "group": "CH₃, which leaves", "length_ang": 1.815, "bond_order": 0.85, "charge": -0.97}, {"atoms": "Si2–F3", "group": "F", "length_ang": 1.599, "bond_order": 0.65, "charge": -0.57, "hydrogen_bonds_accepted": 0, "angle_from_the_leaving_atom": 113}, {"atoms": "Si2–F4", "group": "F", "length_ang": 1.599, "bond_order": 0.65, "charge": -0.57, "hydrogen_bonds_accepted": 0, "angle_from_the_leaving_atom": 113}, {"atoms": "Si2–F5", "group": "F", "length_ang": 1.599, "bond_order": 0.65, "charge": -0.57, "hydrogen_bonds_accepted": 0, "angle_from_the_leaving_atom": 113}], "highest_filled_eV": -12.514, "lowest_empty_eV": 0.85}, "etchant_with_its_waters": {"molecules": "HF₂⁻ + 3 H₂O", "highest_filled_eV": -11.33, "imaginary_modes_counted_as_real_per_cm": ["52i"]}}, "mechanism": "associative: the centre takes a new group, and the bond breaks afterwards", "lowest_path_found": [{"point": "the reactants' complex", "molecules": "SiCH₃F₃ + HF₂⁻ + 3 H₂O", "free_energy_at_25_C_kJ_per_mol": {"ωB97M-V": 36.9, "PBE0-D3(BJ)": 35.0, "r²SCAN-D4": 31.2, "LC-ωPBE-D3(BJ)": 38.3, "CCSD(T)": 42.3, "ωB97M-V in C-PCM": 37.7}, "energy_without_thermal_terms_by_ωB97M-V_kJ_per_mol": -21.8, "centre": "Si2", "centre's_charge": 2.02, "centre's_neighbours": [{"atoms": "Si2–C5", "group": "CH₃, which leaves", "length_ang": 1.814, "bond_order": 0.85, "charge": -0.96}, {"atoms": "Si2–F1", "group": "F", "length_ang": 1.602, "bond_order": 0.65, "charge": -0.58, "hydrogen_bonds_accepted": 0, "angle_from_the_leaving_atom": 113}, {"atoms": "Si2–F3", "group": "F", "length_ang": 1.599, "bond_order": 0.65, "charge": -0.57, "hydrogen_bonds_accepted": 0, "angle_from_the_leaving_atom": 114}, {"atoms": "Si2–F4", "group": "F", "length_ang": 1.598, "bond_order": 0.65, "charge": -0.57, "hydrogen_bonds_accepted": 0, "angle_from_the_leaving_atom": 114}]}, {"point": "saddle 1", "what": "Between the two ends of its descents, Si2–F7 forms.", "unstable_mode_per_cm": "104i", "that_mode_mostly_changes": ["Si2–F7"], "free_energy_at_25_C_kJ_per_mol": {"ωB97M-V": 39.1, "PBE0-D3(BJ)": 45.3, "r²SCAN-D4": 37.4, "LC-ωPBE-D3(BJ)": 47.6, "CCSD(T)": 44.4, "ωB97M-V in C-PCM": 38.9}, "energy_without_thermal_terms_by_ωB97M-V_kJ_per_mol": -27.8, "centre": "Si2", "centre's_charge": 1.98, "centre's_neighbours": [{"atoms": "Si2–C5", "group": "CH₃, which leaves", "length_ang": 1.834, "bond_order": 0.84, "charge": -0.94}, {"atoms": "Si2–F1", "group": "F", "length_ang": 1.636, "bond_order": 0.6, "charge": -0.61, "hydrogen_bonds_accepted": 0, "angle_from_the_leaving_atom": 104}, {"atoms": "Si2–F3", "group": "F", "length_ang": 1.609, "bond_order": 0.64, "charge": -0.58, "hydrogen_bonds_accepted": 0, "angle_from_the_leaving_atom": 120}, {"atoms": "Si2–F4", "group": "F", "length_ang": 1.608, "bond_order": 0.64, "charge": -0.58, "hydrogen_bonds_accepted": 0, "angle_from_the_leaving_atom": 120}, {"atoms": "Si2–F7", "group": "F", "length_ang": 2.307, "bond_order": 0.17, "charge": -0.59, "hydrogen_bonds_accepted": 3, "angle_from_the_leaving_atom": 82}]}, {"point": "intermediate 1", "what": "an adduct", "molecules": "SiCH₃F₄⁻ + HF + 3 H₂O", "free_energy_at_25_C_kJ_per_mol": {"ωB97M-V": 17.5, "PBE0-D3(BJ)": 20.5, "r²SCAN-D4": 11.3, "LC-ωPBE-D3(BJ)": 25.7, "CCSD(T)": 23.9, "ωB97M-V in C-PCM": 15.7}, "energy_without_thermal_terms_by_ωB97M-V_kJ_per_mol": -59.4, "centre": "Si2", "centre's_charge": 1.95, "centre's_neighbours": [{"atoms": "Si2–C5", "group": "CH₃, which leaves", "length_ang": 1.858, "bond_order": 0.79, "charge": -0.94}, {"atoms": "Si2–F1", "group": "F", "length_ang": 1.658, "bond_order": 0.58, "charge": -0.59, "hydrogen_bonds_accepted": 1, "angle_from_the_leaving_atom": 121}, {"atoms": "Si2–F3", "group": "F", "length_ang": 1.706, "bond_order": 0.51, "charge": -0.66, "hydrogen_bonds_accepted": 0, "angle_from_the_leaving_atom": 94}, {"atoms": "Si2–F4", "group": "F", "length_ang": 1.656, "bond_order": 0.58, "charge": -0.59, "hydrogen_bonds_accepted": 1, "angle_from_the_leaving_atom": 122}, {"atoms": "Si2–F7", "group": "F", "length_ang": 1.744, "bond_order": 0.47, "charge": -0.62, "hydrogen_bonds_accepted": 1, "angle_from_the_leaving_atom": 94}]}, {"point": "saddle 2", "what": "Between the two ends of its descents, Si2–F7 forms and H15 moves from F7 to O8.", "unstable_mode_per_cm": "221i", "that_mode_mostly_changes": ["O8–H15", "F7–H15", "Si2–F7"], "free_energy_at_25_C_kJ_per_mol": {"ωB97M-V": 40.9, "PBE0-D3(BJ)": 50.8, "r²SCAN-D4": 32.9, "LC-ωPBE-D3(BJ)": 52.0, "CCSD(T)": 54.0, "ωB97M-V in C-PCM": 40.8}, "energy_without_thermal_terms_by_ωB97M-V_kJ_per_mol": -33.9, "centre": "Si2", "centre's_charge": 1.92, "centre's_neighbours": [{"atoms": "Si2–C5", "group": "CH₃, which leaves", "length_ang": 1.88, "bond_order": 0.73, "charge": -0.94}, {"atoms": "Si2–F1", "group": "F", "length_ang": 1.717, "bond_order": 0.49, "charge": -0.61, "hydrogen_bonds_accepted": 1, "angle_from_the_leaving_atom": 99}, {"atoms": "Si2–F3", "group": "F", "length_ang": 1.689, "bond_order": 0.53, "charge": -0.64, "hydrogen_bonds_accepted": 0, "angle_from_the_leaving_atom": 100}, {"atoms": "Si2–F4", "group": "F", "length_ang": 1.688, "bond_order": 0.53, "charge": -0.64, "hydrogen_bonds_accepted": 0, "angle_from_the_leaving_atom": 99}, {"atoms": "Si2–F6", "group": "F", "length_ang": 1.719, "bond_order": 0.49, "charge": -0.61, "hydrogen_bonds_accepted": 1, "angle_from_the_leaving_atom": 99}, {"atoms": "Si2–F7", "group": "F", "length_ang": 2.225, "bond_order": 0.21, "charge": -0.56, "hydrogen_bonds_accepted": 1, "angle_from_the_leaving_atom": 179}], "other_changing_bonds": [{"atoms": "F7–H15", "length_ang": 1.141, "bond_order": 0.41}, {"atoms": "O8–H15", "length_ang": 1.21, "bond_order": 0.42}]}, {"point": "intermediate 2", "what": "an adduct", "molecules": "SiCH₃F₅²⁻ + H₃O⁺ + 2 H₂O", "free_energy_at_25_C_kJ_per_mol": {"ωB97M-V": 39.5, "PBE0-D3(BJ)": 49.5, "r²SCAN-D4": 31.5, "LC-ωPBE-D3(BJ)": 50.4, "CCSD(T)": 53.2, "ωB97M-V in C-PCM": 45.0}, "energy_without_thermal_terms_by_ωB97M-V_kJ_per_mol": -46.4, "centre": "Si2", "centre's_charge": 1.9, "centre's_neighbours": [{"atoms": "Si2–C5", "group": "CH₃, which leaves", "length_ang": 1.908, "bond_order": 0.7, "charge": -0.93}, {"atoms": "Si2–F1", "group": "F", "length_ang": 1.718, "bond_order": 0.49, "charge": -0.67, "hydrogen_bonds_accepted": 0, "angle_from_the_leaving_atom": 94}, {"atoms": "Si2–F3", "group": "F", "length_ang": 1.801, "bond_order": 0.43, "charge": -0.59, "hydrogen_bonds_accepted": 1, "angle_from_the_leaving_atom": 179}, {"atoms": "Si2–F4", "group": "F", "length_ang": 1.718, "bond_order": 0.49, "charge": -0.67, "hydrogen_bonds_accepted": 0, "angle_from_the_leaving_atom": 94}, {"atoms": "Si2–F6", "group": "F", "length_ang": 1.763, "bond_order": 0.45, "charge": -0.63, "hydrogen_bonds_accepted": 1, "angle_from_the_leaving_atom": 94}, {"atoms": "Si2–F7", "group": "F", "length_ang": 1.764, "bond_order": 0.45, "charge": -0.63, "hydrogen_bonds_accepted": 1, "angle_from_the_leaving_atom": 94}], "imaginary_modes_counted_as_real_per_cm": ["18i"]}, {"point": "saddle 3", "what": "Between the two ends of its descents, Si2–C5 breaks, H15 moves from O8 to C5 and H17 moves from O10 to O8.", "unstable_mode_per_cm": "1287i", "that_mode_mostly_changes": ["O8–H15", "C5–H15"], "free_energy_at_25_C_kJ_per_mol": {"ωB97M-V": 116.9, "PBE0-D3(BJ)": 123.1, "r²SCAN-D4": 99.0, "LC-ωPBE-D3(BJ)": 127.3, "CCSD(T)": 132.7, "ωB97M-V in C-PCM": 117.6}, "energy_without_thermal_terms_by_ωB97M-V_kJ_per_mol": 42.8, "centre": "Si2", "centre's_charge": 1.97, "centre's_neighbours": [{"atoms": "Si2–C5", "group": "CH₃, which leaves", "length_ang": 2.199, "bond_order": 0.39, "charge": -0.95}, {"atoms": "Si2–F1", "group": "F", "length_ang": 1.693, "bond_order": 0.53, "charge": -0.65, "hydrogen_bonds_accepted": 0, "angle_from_the_leaving_atom": 176}, {"atoms": "Si2–F3", "group": "F", "length_ang": 1.705, "bond_order": 0.5, "charge": -0.65, "hydrogen_bonds_accepted": 0, "angle_from_the_leaving_atom": 93}, {"atoms": "Si2–F4", "group": "F", "length_ang": 1.697, "bond_order": 0.51, "charge": -0.65, "hydrogen_bonds_accepted": 0, "angle_from_the_leaving_atom": 86}, {"atoms": "Si2–F6", "group": "F", "length_ang": 1.693, "bond_order": 0.51, "charge": -0.65, "hydrogen_bonds_accepted": 0, "angle_from_the_leaving_atom": 86}, {"atoms": "Si2–F7", "group": "F", "length_ang": 1.723, "bond_order": 0.47, "charge": -0.62, "hydrogen_bonds_accepted": 1, "angle_from_the_leaving_atom": 91}], "other_changing_bonds": [{"atoms": "C5–H15", "length_ang": 1.391, "bond_order": 0.38}, {"atoms": "O8–H15", "length_ang": 1.228, "bond_order": 0.41}]}, {"point": "the products' complex", "molecules": "SiHOF₄⁻ + CH₄ + HF + 2 H₂O", "free_energy_at_25_C_kJ_per_mol": {"ωB97M-V": -85.7, "PBE0-D3(BJ)": -76.9, "r²SCAN-D4": -93.8, "LC-ωPBE-D3(BJ)": -77.6, "CCSD(T)": -84.9, "ωB97M-V in C-PCM": -95.7}, "energy_without_thermal_terms_by_ωB97M-V_kJ_per_mol": -151.3, "centre": "Si2", "centre's_charge": 2.06, "centre's_neighbours": [{"atoms": "Si2–C5", "group": "CH₄, which leaves", "length_ang": 4.027, "bond_order": 0, "charge": -0.67}, {"atoms": "Si2–F1", "group": "F", "length_ang": 1.691, "bond_order": 0.52, "charge": -0.65, "hydrogen_bonds_accepted": 0}, {"atoms": "Si2–F3", "group": "F", "length_ang": 1.637, "bond_order": 0.59, "charge": -0.6, "hydrogen_bonds_accepted": 0}, {"atoms": "Si2–F4", "group": "F", "length_ang": 1.637, "bond_order": 0.59, "charge": -0.61, "hydrogen_bonds_accepted": 0}, {"atoms": "Si2–F7", "group": "F", "length_ang": 1.686, "bond_order": 0.52, "charge": -0.65, "hydrogen_bonds_accepted": 0}, {"atoms": "Si2–O8", "group": "OH", "length_ang": 1.668, "bond_order": 0.67, "charge": -0.85, "hydrogen_bonds_accepted": 1}], "imaginary_modes_counted_as_real_per_cm": ["24i"]}], "barrier": {"at_25_C_kJ_per_mol": {"ωB97M-V": 116.9, "PBE0-D3(BJ)": 123.1, "r²SCAN-D4": 99.0, "LC-ωPBE-D3(BJ)": 127.3, "CCSD(T)": 132.7, "ωB97M-V in C-PCM": 117.6}, "range_over_the_methods_kJ_per_mol": 33.7, "that_range_as_percent_of_ωB97M-V's_barrier": 29, "by_ωB97M-V_it_runs": "from the separate reactants to saddle 3", "its_parts_by_ωB97M-V_kJ_per_mol": {"energy_in_a_vacuum": 74.0, "the_continuum": -31.2, "zero_point_energy": 7.9, "thermal_enthalpy": -8.0, "minus_T_times_entropy": 74.2}, "the_same_rise_by_the_structures'_B3LYP-D4_kJ_per_mol": 143.2}, "rates": [{"celsius": 25, "barrier_by_ωB97M-V_kJ_per_mol": 116.9, "log10_of_the_rate_per_second_with_1_mol_per_L_of_etchant": {"ωB97M-V": -7.7, "PBE0-D3(BJ)": -8.8, "r²SCAN-D4": -4.5, "LC-ωPBE-D3(BJ)": -9.5, "CCSD(T)": -10.5, "ωB97M-V in C-PCM": -7.8}, "log10_of_the_dilute_rate_constant_from_the_separate_reactants_by_ωB97M-V_L_per_mol_s": -7.7}, {"celsius": 80, "barrier_by_ωB97M-V_kJ_per_mol": 129.6, "log10_of_the_rate_per_second_with_1_mol_per_L_of_etchant": {"ωB97M-V": -6.3, "PBE0-D3(BJ)": -7.2, "r²SCAN-D4": -3.7, "LC-ωPBE-D3(BJ)": -7.9, "CCSD(T)": -8.6, "ωB97M-V in C-PCM": -6.4}}], "net_reaction": {"about": "That bond's reaction with the neutral reagent, between separate molecules in the continuum with no explicit water, each at 1 mol/L but for water, which is pure. Against eight measured equilibria, ωB97M-V's net reactions are 28 kJ/mol (109%) too favourable for the four in which HF replaces a borate's OH, and 6 (47%) off on average for the rest. Against the NBS tables (Wagman et al., J. Phys. Chem. Ref. Data 11, Suppl. 2, 1982), ωB97M-V in SMD hydrates a lone HF 14 kJ/mol (43%) too weakly, and a water 4 kJ/mol (16%) too strongly, which by itself makes the side with HF too high.", "smiles": "C[Si](F)(F)F + F >> C + F[Si](F)(F)F", "free_energy_at_25_C_kJ_per_mol": {"ωB97M-V": -93.1, "PBE0-D3(BJ)": -87.0, "r²SCAN-D4": -101.4, "LC-ωPBE-D3(BJ)": -85.7, "CCSD(T)": -99.3, "ωB97M-V in C-PCM": -100.1}, "energy_without_thermal_terms_by_ωB97M-V_kJ_per_mol": -92.0}, "other_saddles_or_held_points": {"about": "These are the structures' own B3LYP-D4 energies, with no thermal terms, above the reactants' complex. None is on the paths above.", "list": [{"between": ["the reactants' complex", "an adduct"], "is_a_saddle": true, "energy_kJ_per_mol": 47.3, "changing_bonds_ang": ["Si–F 2.56", "Si–O 1.98"]}, {"between": ["the products' complex", "intermediate 1"], "is_a_saddle": true, "energy_kJ_per_mol": 108.9, "changing_bonds_ang": ["Si–C 2.14", "Si–F 1.74", "C–H 1.41", "O–H 1.21"]}, {"between": ["the products' complex", "an adduct"], "is_a_saddle": true, "energy_kJ_per_mol": 111.3, "changing_bonds_ang": ["Si–C 2.19", "C–H 1.37", "F–H 1.71", "F–H 1.18"]}]}, "starts_in_the_search": 7837, "series": ["Si–CH₃, with OH or F on the centre, in which what changes is the number of F groups on the centre", "SiF₃ bound to an organic group, in which what changes is the group that leaves", "SiF₃ bound to a bridging C, in which what changes is the group that leaves", "SiF₃–CH₃ with each etchant"], "structures_ang": {"the separate cluster": ["C -0.373 -0.771 -0.523", "Si 0.302 0.623 0.422", "F 0.434 0.323 1.987", "F 1.766 1.061 -0.048", "F -0.587 1.948 0.321", "H 0.281 -1.651 -0.417", "H -0.444 -0.506 -1.590", "H -1.378 -1.027 -0.152"], "the reactants' complex": ["F 3.289 -1.406 -1.694", "Si 2.207 -0.849 -0.652", "F 2.919 0.401 0.044", "F 2.113 -1.982 0.472", "C 0.623 -0.447 -1.441", "F -2.337 1.935 -0.489", "F -3.043 -0.217 -0.194", "O 0.383 0.225 2.275", "O -1.376 -1.712 1.242", "O 0.022 2.469 0.622", "H 0.187 -1.353 -1.891", "H -0.079 -0.042 -0.700", "H 0.782 0.303 -2.232", "H -0.839 2.284 0.173", "H -0.222 -0.456 1.907", "H 0.682 2.441 -0.087", "H -0.896 -2.278 0.619", "H -1.994 -1.184 0.679", "H -2.689 0.860 -0.344", "H 0.265 1.006 1.690"], "saddle 1": ["F 3.434 0.370 -0.467", "Si 1.866 0.422 -0.002", "F 1.670 2.017 -0.073", "F 1.232 -0.299 -1.292", "C 1.843 -0.430 1.622", "F -1.014 1.971 2.283", "F -0.392 0.616 0.429", "O -2.355 -1.302 -2.251", "O -1.472 -1.840 0.386", "O -1.584 1.399 -1.852", "H 2.859 -0.747 1.901", "H 1.447 0.238 2.400", "H 1.192 -1.315 1.575", "H -0.749 1.401 1.509", "H -2.119 -0.349 -2.236", "H -2.074 -1.611 -1.362", "H -1.056 -0.949 0.456", "H -0.731 -2.462 0.449", "H -0.888 1.700 -2.456", "H -1.111 1.169 -1.018"], "intermediate 1": ["F -1.178 -0.214 -0.971", "Si -0.143 1.060 -1.206", "F -1.482 2.111 -1.085", "F 0.487 1.777 0.147", "C 0.312 1.630 -2.914", "F 0.104 -3.235 1.357", "F 1.160 -0.094 -1.098", "O -1.905 -1.258 1.587", "O 1.621 -1.374 1.241", "O 0.092 0.388 2.658", "H -0.537 1.459 -3.596", "H 0.492 2.718 -2.903", "H 1.200 1.129 -3.323", "H 1.187 -0.720 1.851", "H -1.343 -2.057 1.550", "H -1.838 -0.892 0.686", "H 1.528 -0.958 0.353", "H 0.782 -2.456 1.289", "H -0.705 -0.118 2.371", "H 0.167 1.104 2.004"], "saddle 2": ["F 0.362 0.682 0.728", "Si -1.026 1.100 -0.191", "F -1.878 1.259 1.259", "F -2.485 0.975 -1.030", "C -0.635 2.906 -0.536", "F -0.239 0.389 -1.544", "F -1.499 -1.040 0.192", "O 0.281 -2.563 0.390", "O 1.617 -1.573 -1.681", "O 1.493 -1.182 2.331", "H -1.489 3.550 -0.269", "H -0.417 3.075 -1.603", "H 0.236 3.257 0.041", "H 1.089 -0.398 1.900", "H -0.644 -1.789 0.289", "H 0.786 -2.219 1.179", "H 0.988 -0.819 -1.727", "H 1.530 -2.032 -2.531", "H 0.856 -2.341 -0.400", "H 1.076 -1.236 3.205"], "intermediate 2": ["F 1.253 -0.239 2.563", "Si 1.185 0.108 0.882", "F -0.363 0.954 1.246", "F 1.940 1.634 1.116", "C 2.816 -0.801 0.487", "F 0.872 0.535 -0.799", "F 0.188 -1.326 0.638", "O -2.245 -1.729 -0.300", "O -1.120 1.478 -2.261", "O -2.423 0.809 -0.164", "H 3.171 -0.597 -0.536", "H 3.617 -0.487 1.177", "H 2.715 -1.895 0.586", "H -2.046 1.134 -1.063", "H -1.328 -1.694 0.073", "H -2.774 -2.223 0.346", "H -0.289 1.203 -1.800", "H -1.038 2.433 -2.408", "H -1.627 0.918 0.466", "H -2.504 -0.215 -0.250"], "saddle 3": ["F 3.188 1.163 0.304", "Si 1.624 0.764 0.817", "F 1.037 2.261 0.248", "F 2.153 -0.757 1.353", "C -0.344 0.166 1.591", "F 1.892 1.448 2.343", "F 1.275 0.062 -0.717", "O -1.276 1.284 -0.538", "O 0.088 -2.272 -1.331", "O -2.122 -0.785 -1.878", "H 0.273 -0.172 2.430", "H -0.863 -0.740 1.236", "H -1.079 0.844 2.061", "H -2.185 -0.656 -2.837", "H -0.630 0.815 0.394", "H -0.617 1.780 -1.054", "H -1.607 0.516 -1.115", "H 0.599 -1.490 -1.027", "H -1.366 -1.415 -1.743", "H -0.040 -2.815 -0.538"], "the products' complex": ["F 0.772 -0.979 -2.586", "Si -0.850 -1.057 -2.114", "F -1.311 -0.834 -3.668", "F -0.630 -2.610 -1.643", "C 0.625 -1.468 1.611", "F -2.027 1.236 0.610", "F -2.466 -1.147 -1.646", "O -0.640 0.235 -1.080", "O 0.224 2.524 1.650", "O 1.617 1.507 -0.503", "H 0.594 -0.415 1.925", "H 1.294 -1.568 0.744", "H 0.996 -2.089 2.439", "H 1.237 1.896 0.323", "H 0.270 0.635 -0.972", "H -1.487 0.781 -0.127", "H 0.470 2.118 2.496", "H -0.631 2.108 1.414", "H 2.326 0.918 -0.202", "H -0.386 -1.793 1.329"]}, "run_times": ["search by a learned potential (OrbMol-v2) plus a model of solvation, 2 runs (12 to 20 atoms): 333 to 1,229 s each on 16 vCPUs (AMD EPYC).", "convergence of saddles, with the descents to their ends, by B3LYP-D4 in C-PCM water, in PySCF, 6 runs (20 atoms): 382 to 868 s each on 8 vCPUs (AMD EPYC, Intel Xeon).", "relaxation of the lowest candidates by B3LYP-D4 in C-PCM water, in PySCF, 5 runs (20 atoms): 65 to 357 s each on 8 vCPUs (AMD EPYC).", "vibrations by B3LYP-D4 in C-PCM water, in PySCF, 7 runs (20 atoms): 235 to 392 s each on 16 vCPUs (AMD EPYC).", "search by a learned potential (OrbMol-v2) plus a model of solvation, 4 runs (2 to 8 atoms): 11 to 22 s each on 4 vCPUs (AMD EPYC, Intel Xeon).", "relaxation of the lowest candidates by B3LYP-D4 in C-PCM water, in PySCF, 5 runs (2 to 12 atoms): 12 to 105 s each on 4 vCPUs (AMD EPYC, Intel Xeon).", "vibrations by B3LYP-D4 in C-PCM water, in PySCF, 5 runs (2 to 12 atoms): 7 to 189 s each on 4 vCPUs (AMD EPYC).", "def2-TZVPD single points in PySCF, in four functionals in SMD water, and in ωB97M-V also in C-PCM and a vacuum, 12 runs (2 to 20 atoms): 11 to 567 s each on 4 vCPUs (AMD EPYC, Intel Xeon)."]}